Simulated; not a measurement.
{"formula": "Sc3Pd2Ga", "space_group": "P4/mmm", "property": "electric field gradients and quadrupole couplings", "method": {"name": "r²SCAN", "program": "dft", "known_error": "In our tests on 74 crystals, 83 quadrupole couplings of various elements lay typically 10% from the measured ones, and within 25% four times in five, though small ones can be far off."}, "notes": ["The gradients are for atoms at rest. Vzz is the tensor's principal value of largest size. A coupling is the size of eQVzz/h, for the isotope's tabulated quadrupole moment Q (Stone, IAEA, INDC(NDS)-0833, 2021). A site's number counts its element's sites in the structure's order."], "caution": "Some of these results are doubtful; see the notes after them.", "values": {"sites": {"Sc1": {"Vzz_1e21_V_per_m2": -0.66, "asymmetry": 0.0, "isotope": "45Sc", "quadrupole_coupling_size_MHz": 3.51, "highest_NQR_line_MHz": 0.751}, "Sc2": {"Vzz_1e21_V_per_m2": 0.11, "asymmetry": 0.0, "isotope": "45Sc", "quadrupole_coupling_size_MHz": 0.594, "highest_NQR_line_MHz": 0.127}, "Pd": {"Vzz_1e21_V_per_m2": null}, "Ga": {"Vzz_1e21_V_per_m2": -3.2, "asymmetry": 0.0, "Vzz_axis": "along c", "isotope": "69Ga", "quadrupole_coupling_size_MHz": 13.3, "highest_NQR_line_MHz": 6.63}}}, "structure": {"cell": {"a": 3.298, "c": 10.03}, "sites": [["Sc", "1a", 0, 0, 0], ["Sc", "2g", 0, 0, 0.3275], ["Pd", "2h", 0.5, 0.5, 0.1683], ["Ga", "1d", 0.5, 0.5, 0.5]], "relaxed_in": "r²SCAN", "starting_structure": "a calculated one from the Alexandria database"}, "ground_state": {"method": "r²SCAN", "program": "dft", "energy_above_hull_meV_per_atom": 4, "magnetic_order": "none"}, "notes_on_the_results": {"notes": ["In 10²¹ V/m², Vzz comes out as +0.22 (asymmetry 0.00) at Pd. That isn't given as a value, since it changes much with the k-points.", "By Löwdin's projections, Ga's p orbital along the axis of Vzz holds 1.02 electrons, and the two across it 0.83 each on average. These counts move charge from anions to cations, so they compare only between sites with like neighbours, and to about 0.03 electron. In our tests an imbalance of under 0.2 electron followed the gradient poorly.", "At Sc1 and Sc2, a coarser mesh of k-points may change the gradient by up to a quarter, or by 0.04 × 10²¹ V/m² where it is small."]}, "run_times": {"this_property": ["r²SCAN single point with electric field gradients (6 atoms, 3,528 k-points): 11 s on 16 vCPUs (AMD EPYC).", "r²SCAN single point with electric field gradients (6 atoms, 1,800 k-points): 21 s on 4 vCPUs (AMD EPYC).", "r²SCAN single point (6 atoms, 864 k-points): 19 s on 4 vCPUs (AMD EPYC).", "Together these used 5.6 vCPU-minutes."]}}